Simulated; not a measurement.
{"formula": "BiFeO3", "space_group": "R-3", "property": "Bader charges", "method": {"name": "r²SCAN+U (U = 2.5 eV on Fe), with Bader's analysis of the density", "program": "our DFT code", "known_error": "In our tests on over 100 crystals, our DFT code's and VASP's mean charges of an element differed by 0.01 e in the median, and by about 0.3 e at most, in perchlorates, where our DFT code's match a calculation with all the electrons."}, "notes": ["A Bader charge is not an oxidation state: in a salt it's usually smaller, and in an alloy it also counts how the atoms share the space.", "Our own script averages the atoms' charges, and gives any maximum of the density on a bond between two like atoms of a non-metal or metalloid to those atoms.", "The values leave out spin–orbit coupling.", "The remaining notes are on the crystal's structure and ground state.", "In our tests on oxides, the gap in r²SCAN with a U missed measured ones by 0.5 eV on average, and was about as often too wide as too narrow.", "r²SCAN+U can choose the wrong magnetic order, or give one to a crystal that really has none."], "caution": "The crystal's structure or ground state is in some doubt; see the notes after the results.", "structure": {"cell": {"a": 5.206, "c": 19.946}, "sites": [["Bi", "6c", 0, 0, 0.1047], ["Fe", "6c", 0, 0, 0.3337], ["O", "18f", 0.0007, 0.3541, 0.9444]], "relaxed_in": "r²SCAN+U (U = 2.5 eV on Fe)", "starting_structure": "a calculated one from the Open Quantum Materials Database"}, "values": {"mean_charges_e": {"Bi": 1.78, "Fe": 1.96, "O": -1.25}, "mean_basin_volumes_Å3": {"Bi": 25.8, "Fe": 7.5, "O": 14.6}}, "ground_state": {"method": "r²SCAN+U", "program": "our DFT code", "energy_above_hull_meV_per_atom": 72, "magnetic_order": "antiferromagnetic"}, "notes_on_the_results": {"notes": ["The remaining notes are on the crystal's structure and ground state.", "The crystal's relaxation moved far from the starting structure.", "Another structure of this formula, a measured one (COD 2102909) in space group R3c, lies 69 meV per atom below the crystal."]}, "run_times": {"this_property": ["Our DFT code, r²SCAN+U single point with Bader charges (20 atoms, 144 k-points, spin-polarised): 25 s on 16 vCPUs (AMD EPYC)."]}}